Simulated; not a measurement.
{"formula": "PuOsB4", "space_group": "Pbam", "property": "altermagnetism and spin splitting", "method": {"name": "r²SCAN", "program": "dft", "known_error": "Its classing of a given order agreed with a second analysis for all 137 antiferromagnets in our tests, so it is as sure as the calculated order and structure."}, "notes": ["These values belong to the calculated collinear order, which may well not be the real one, and another order would have others.", "The values leave out spin–orbit coupling.", "The remaining notes are on the crystal's structure and ground state.", "A partly filled 5f shell has several states in r²SCAN, and a calculation can end in one that is up to 0.1 eV per atom above the lowest, with another gap and another ranking of the magnetic orders. In our tests, r²SCAN's volumes for metals with moments on plutonium ran from 6% too small to 10% too large.", "The moments on plutonium are the spins alone, without the orbital moment, which opposes the spin and is usually as large or larger. The real moments on plutonium, and their order, may be quite different, and in many such metals they vanish. With five 5f electrons plutonium's real moment is about 1 μB at most, and with six it is zero, so a larger spin here doesn't mean a larger real moment.", "DFT can miss strong correlation in the 5f bands of plutonium, so the real states at the Fermi level may be quite different.", "r²SCAN can give a metal moments that are too large, or that the real one lacks, and can choose the wrong order."], "structure": {"cell": {"a": 6.002, "b": 11.627, "c": 3.547}, "sites": [["Pu", "4g", 0.1271, 0.1498, 0], ["Os", "4g", 0.1362, 0.4071, 0], ["B", "4h", 0.0269, 0.6912, 0.5], ["B", "4h", 0.1137, 0.5467, 0.5], ["B", "4h", 0.1367, 0.9688, 0.5], ["B", "4h", 0.2126, 0.8139, 0.5]], "relaxed_in": "r²SCAN", "starting_structure": "a calculated one from the Materials Project"}, "values": {"is_altermagnet": false, "largest_spin_moment_within_a_sphere_μB": 4.3, "best_other_order_less_best_altermagnet_meV_per_magnetic_atom": -94}, "ground_state": {"method": "r²SCAN", "program": "dft", "energy_above_hull_meV_per_atom": 5, "magnetic_order": "antiferromagnetic"}, "notes_on_the_results": {"notes": ["In the calculated order, spins are opposed in all of the Pu–Pu pairs at 3.55 Å and in all at 3.80 Å. The real crystal's pattern can be another.", "It isn't an altermagnet, since a translation takes one spin's atoms to the other's, which makes the two spins' bands the same at every k-point. Of the orders that were searched, the best altermagnet lies 94 meV per Pu higher. That compares the best order of each sort on the structure and k-points of the search's rougher runs, and so leaves out what each gains by relaxing.", "The remaining notes are on the crystal's structure and ground state.", "The crystal lies 5 meV per atom above another structure of this formula, one from the Materials Project in space group Cmmm.", "Spin–orbit coupling takes the ground state's density of states at the Fermi level from 0.30 to 0.37 per eV per atom."]}}